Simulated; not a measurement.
{"formula": "BaAl4Se7", "space_group": "Pc", "property": "relaxed structure and ground state", "method": {"name": "MS2", "program": "VASP 6.6.1", "in_general": "The crystal is relaxed with density functional theory in VASP, a plane-wave PAW code, using MS2, a meta-GGA functional, with spin. DFT starts from a learned potential's guess (PET-MAD or PET-OMat) where that lies near the starting structure, and from the starting structure too where the guess goes far. A few collinear magnetic orders are tried wherever a moment survives, and the relaxation keeps the starting symmetry unless such an order lowers it. All this is at 0 K, for perfectly ordered crystals, without zero-point energy, spin–orbit coupling, a Hubbard U or long-range dispersion forces. VASP gives the energies, forces and stresses, and our own optimiser moves the atoms and the cell, with the stress corrected for the finite cutoff. In our tests, runs on one structure settled in states up to 0.17 eV per atom apart, and volumes were up to 8% too small."}, "values": {"volume_Å3_per_atom": 26.7, "density_g_per_cm3": 4.14, "formation_energy_eV_per_atom": -1.216, "band_gap_eV": 2.98, "least_direct_gap_eV": 2.98, "magnetic_order": "none"}, "structure": {"cell": {"a": 7.679, "b": 6.547, "c": 14.855, "beta": 120.9}, "sites": [["Ba", "2a", 0, 0.1266, 0], ["Al", "2a", 0.0738, 0.3609, 0.3186], ["Al", "2a", 0.3324, 0.1213, 0.8245], ["Al", "2a", 0.5547, 0.3532, 0.3017], ["Al", "2a", 0.5655, 0.4741, 0.042], ["Se", "2a", 0.0084, 0.0127, 0.2745], ["Se", "2a", 0.2372, 0.4186, 0.5001], ["Se", "2a", 0.241, 0.4613, 0.7411], ["Se", "2a", 0.4636, 0.0262, 0.2256], ["Se", "2a", 0.5667, 0.1218, 0.0067], ["Se", "2a", 0.7434, 0.4705, 0.7338], ["Se", "2a", 0.775, 0.3704, 0.4853]], "relaxed_in": "MS2", "starting_structure": "a measured one from the Crystallography Open Database", "before_relaxation": {"space_group": "Pc", "cell": {"a": 7.556, "b": 6.452, "c": 14.574, "beta": 121.23}, "sites": [["Ba", "2a", 0, 0.1407, 0], ["Al", "2a", 0.0733, 0.3463, 0.3164], ["Al", "2a", 0.3305, 0.1349, 0.8208], ["Al", "2a", 0.5577, 0.3379, 0.304], ["Al", "2a", 0.5623, 0.4901, 0.0431], ["Se", "2a", 0.0007, 0.0005, 0.2641], ["Se", "2a", 0.236, 0.3924, 0.5004], ["Se", "2a", 0.2373, 0.4784, 0.7371], ["Se", "2a", 0.472, 0.0114, 0.2268], ["Se", "2a", 0.5533, 0.1367, 0.0043], ["Se", "2a", 0.7458, 0.474, 0.7389], ["Se", "2a", 0.775, 0.353, 0.4914]]}}, "measured": ["Measured at 93 K: a = 7.556 Å, b = 6.452 Å, c = 14.574 Å and β = 121.23° (Mei et al., Dalton Transactions, 2011; COD 7015593). The relaxed volume is 5.5% larger. In the measured cell, the relaxed fractional coordinates put every atom within 0.17 Å of its measured place."], "notes_on_the_results": {"notes": ["Relaxed BaAl₄Se₇: space group Pc, 24 atoms in the primitive cell, 26.70 Å³ per atom, 4.14 g/cm³", "Neighbours: Ba has 11 Se at 3.38 to 4.16 Å [1 more Se at 4.30 Å]. Al1, Al2, Al3 and Al4 have 4 Se at 2.35 to 2.47 Å [AlSe₄ tetrahedron, angles 98 to 127°]. Se1, Se2 and Se4 have 2 Al at 2.35 to 2.37 Å (101 to 103° apart) and 2 Ba (1 at 3.48 to 3.50 and 1 at 4.01 to 4.16 Å). Se3 and Se6 have 3 Al at 2.42 to 2.47 Å and 1 Ba at 4.07 to 4.09 Å. Se5 has 2 Al at 2.36 and 2.37 Å (100° apart) and 1 Ba at 3.38 Å. Se7 has 2 Al at 2.36 and 2.39 Å (102° apart) and 2 Ba at 3.64 and 3.67 Å. The shortest Al–Al distance is 3.61 Å.", "Formation energy: −1.216 eV per atom, from bcc Ba (space group Im-3m), fcc Al (space group Fm-3m) and trigonal Se (space group P3_121).", "Magnetism: no moments survive from a start with parallel spins.", "Band gap (MS2): 2.98 eV, direct, at the zone-boundary point k = (0, 0.5, 0). The conduction bands are as low at Γ, to within 0.01 eV. Here k is in the reciprocal axes of the conventional cell."]}, "run_times": {"this_calculation": ["The learned potential PET-MAD, first guess at the structure, which DFT may not use (24 atoms): 9 s on 4 vCPUs (AMD EPYC).", "VASP, MS2 single point (24 atoms, 8 k-points, spin-polarised, light settings): 6.3 min on 4 vCPUs (Intel Xeon).", "VASP, MS2 single point (24 atoms, 36 k-points): 3.6 min on 16 vCPUs (Intel Xeon).", "The learned potential PET-OMat, finite-difference Hessian to precondition DFT's relaxation (24 atoms): 10 s on 4 vCPUs (Intel Xeon).", "VASP, MS2 relaxation (24 atoms, 8 k-points, 5 steps): 5.2 min on 16 vCPUs (Intel Xeon).", "VASP, MS2 single point with band energies (24 atoms, 18 k-points, bands at 89 k-points): 12 min on 16 vCPUs (Intel Xeon).", "Together these used 5.9 vCPU-hours."]}}